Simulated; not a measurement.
{"formula": "La2Pt4CuAs3", "space_group": "P-4m2", "property": "optical response and colour of a metal", "method": {"name": "r²SCAN", "program": "dft", "known_error": "In our tests on 21 metals, its reflectance near 633 nm missed the measured one by 4 percentage points in the median, but by 19 to 28 in copper, TiN and AuAl₂, and in an earlier test by 38 in VN."}, "notes": ["The spectrum is that of independent particles, without local fields or spin–orbit coupling. The free electrons' damping isn't calculated, but taken as 0.1 eV. The transitions between bands are smeared by 0.1 eV, and their lifetimes, which would smooth peaks and dips, are left out.", "A reflectance is a flat surface's at normal incidence, and the colour is that of its mirror reflection in daylight. They and ε are means over polarisations. The film is free-standing and has that mean ε, and the sunlight is AM1.5G. The sphere is far smaller than the wavelength, and a value for a range is a mean over photon energy.", "r²SCAN misplaces the f levels of La, so the transitions from or to them are unreliable.", "The lowest plasmon is taken as the first energy at which ε₁ rises through zero with an ε₂ under 2, or under 5 if that zero is sharp. The strongest peak of energy loss can lie far higher. Over 8 eV ε₁ often grazes zero, so the plasmon can be many eV wide, and another zero could have counted. Its energy hasn't been tested against measurement."], "structure": {"cell": {"a": 4.428, "c": 9.841}, "sites": [["La", "2g", 0, 0.5, 0.2501], ["Pt", "1a", 0, 0, 0], ["Pt", "1b", 0.5, 0.5, 0], ["Pt", "2g", 0, 0.5, 0.6174], ["Cu", "1c", 0.5, 0.5, 0.5], ["As", "1d", 0, 0, 0.5], ["As", "2g", 0, 0.5, 0.868]], "relaxed_in": "r²SCAN", "starting_structure": "a calculated one from the Alexandria database"}, "values": {"unscreened_plasma_energy_of_free_electrons_eV": 3.49, "least_unscreened_plasma_energy_over_polarisations_eV": 2.07, "polarisation_of_plasmon_and_onset": "across c", "lowest_plasmon_eV": 13.55, "interband_onset_eV": null, "reflectance_percent": {"450 nm": 46, "550 nm": 45, "633 nm": 47, "650 nm": 47}, "permittivity_at_633_nm": {"ε1": 4.8, "ε2": 17}, "interband_ε2": {"0.5 eV": 61, "0.75 eV": 29, "1 eV": 16, "1.25 eV": 17, "1.5 eV": 15, "2 eV": 16, "3 eV": 13, "5 eV": 8.2}, "colour_CIELAB": {"L*": 73, "a*": 2, "b*": 0, "C*": 2}, "sunlight_absorbed_by_an_opaque_piece_percent": 50, "daylight_through_a_10_nm_film_percent": 29, "width_of_hyperbolic_range_eV": 0.0, "absorption_of_a_small_sphere_in_water_um2_per_um3": {"400 to 700 nm": 15, "700 to 1350 nm": 7.3}, "mean_interband_ε2_from_800_to_2500_nm": 25}, "ground_state": {"method": "r²SCAN", "program": "dft", "energy_above_hull_meV_per_atom": 76, "magnetic_order": "none"}, "notes_on_the_results": {"notes": ["The free electrons' plasma energy is 3.49 eV (4.0 across c and 2.1 along c). The plasmon is given for light polarised across c, where the crystal conducts best. That polarisation's ε₁ first rises through zero at 1.05 eV, but with an ε₂ of 14 that is too damped to count as a plasmon. The lowest zero that is sharp, or has little loss, is the plasmon at 13.55 eV.", "For light polarised across c, the ε₂ of the transitions between bands is already over 1 at 0.3 eV, the lowest energy that is looked at, so no onset is given. A clear window, in which it stays under 1 just above the plasmon, is looked for only where the plasmon lies under 5 eV.", "The absorption of a small sphere of it in water has no strong, clear peak between 0.5 and 5 eV, but rises to 49 μm² per μm³ by 5 eV. The sphere's plasmon needs ε₁ near −3.5 and a small ε₂.", "From 6.67 eV to 7.20 eV, ε₁ is negative for one polarisation and positive for another, and that is the widest of several such stretches. But to count as hyperbolic it has to be larger in size than ε₂ in both, and no such range is 0.05 eV wide. Within that stretch it comes nearest at 6.92 eV, where ε is −0.82 + 7.4i across c and 0.93 + 7.4i along c."]}, "run_times": {"this_property": ["r²SCAN single point with independent-particle optics (10 atoms, 294 k-points, 147-point k-mesh for the optics, 181 bands, k·p interpolation between the k-points): 3.2 min on 4 vCPUs (Intel Xeon)."]}}